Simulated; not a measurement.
{"material": "amorphous SiO₂/largely crystalline HfO₂ with an oxide layer of 75% Al and 25% Li", "family": "dipole layers between amorphous silica and largely crystalline hafnia", "design": {"dopant": "Al", "codopant": "Li", "share": 25}, "added_cations_1e14_per_cm2": {"Al": 5.44, "Li": 1.81}, "method": "Learned potentials made this structure. NEP89 quenched the two films, and PET-MAD relaxed them, and then, with every mass set to 25 u, melted the middle of the stack at 5000 K, held it at 3200 K for 4.5 ps, cooled it to 1400 K in 9 ps and then to 100 K, and relaxed it. r²SCAN at 500 eV (PAW, Γ point, dipole correction) then relaxed it for up to 12 steps, towards 0.12 eV/Å. Atoms tagged 0 stayed where the potentials put them, and those tagged 2 moved as one body. The undoped stacks' and crystalline oxides' values were calculated beforehand in the DFT code, with the same PAW files. A threshold shift is the vacuum step of a blank, which is the same stack with a layer of HfO₂, less this stack's.", "check_against_measurements": "This method missed its check: for six elements, differences between mean shifts were 0.32 V off, where 0.25 was allowed and predicting no change gives 0.44. That supports a large change's direction, and not its size. The other quantities are unchecked. Measured with Al alone, in other stacks: +40 mV for each 10¹⁴/cm² (Suarez-Segovia et al., IEEE Electron Device Letters), and +0.12 V for 0.56 nm of its oxide (Zheng et al., IEEE Transactions on Electron Devices, 2022). No measured shift was compared for Li.", "limits": "There is no silicon channel, gate metal or fixed charge, and the layer was put at the interface by hand. The potentials have no explicit long-range electrostatics. PET-MAD's energies favour large dipoles more than r²SCAN's do, so it probably exaggerates differences between layers. The slab's free faces can set its gap. The melt's height is fixed by an assumed volume for each oxide, which the added thickness mostly repeats.", "note": "This is one small glass. Its step scatters from glass to glass by 0.6 to 1.2 V, depending on the layer, so only the mean of many is a prediction. A state's shares are as the DFT code divides it among the atoms, and another division would give other shares.", "zero_of_the_shifts": "The blank only adds HfO₂ to HfO₂, which should shift nothing, yet its vacuum step lies 0.26 ± 0.05 V from that of the stack with no layer, for an unknown cause. So the zero of these shifts is unsure by about that much, and those from the blank were mostly more negative than the measured ones.", "threshold_shift_of_all_cells_V": {"mean": -0.305, "standard_error": 0.081, "cells": 128, "mean_from_the_stack_with_no_layer": -0.041}, "r2SCAN": {"vacuum_step_hafnia_less_silica_eV": -2.188, "slab_gap_eV": 3.722, "highest_filled_state_shares": {"O": 0.94, "Si": 0.01, "Hf": 0.01, "Al": 0.04, "Li": 0.0}, "lowest_empty_state_shares": {"O": 0.39, "Si": 0.0, "Hf": 0.6, "Al": 0.0, "Li": 0.0}, "threshold_shift_V": 0.617, "largest_force_left_eV_per_angstrom": 0.078, "dopants": {"Al": {"effective_coordination_number": 3.83, "oxygen_bond_angstrom": 1.773, "share_of_its_oxygens_on_Si": 0.41, "share_of_its_oxygens_on_Hf": 0.68}, "Li": {"effective_coordination_number": 3.23, "oxygen_bond_angstrom": 2.1, "share_of_its_oxygens_on_Si": 0.71, "share_of_its_oxygens_on_Hf": 0.57}}, "Si_O_Si_bridges": 40, "oxygens_on_one_Si": 16, "O_O_bonds": 0}, "structure_from_the_learned_potentials": {"cell_angstrom": [10.5, 10.5, 28.0], "elements": "O Si Si O O Si Si O O Si O O O O O O Si Si O O O O O Si O O O O O Si O O Si Si Si O O O O O Si O Si O O Si O Si O O O O O O Si Si Si O Si O Si O O O O O Si Si Si O O O O O O O Hf O O Hf Hf O Hf O Hf O O Hf O O O Hf O O Hf O Hf O O Hf O O O O Hf O O O Hf Hf O O O Hf O Hf O Hf O O O Hf O Hf O Hf O O O Hf O O Hf O O Hf O Hf O O O Hf O O Al Li O O O O Al O O O O Al O Al Li Al Al O", "tags": "011101101001001000001100111100000101100011010011010001100011010011011000122121121211212112122221111211222212211222212111211221121211122122112122111111111111111111", "positions_angstrom": [[3.617, 1.126, 7.271], [9.845, 1.788, 11.829], [6.311, 1.269, 10.622], [7.303, 0.586, 9.536], [2.63, 7.328, 5.444], [8.156, 4.492, 11.956], [2.355, 1.666, 11.377], [6.095, 4.151, 5.681], [4.16, 9.631, 13.063], [1.507, 3.139, 6.067], [9.418, 0.23, 5.898], [1.894, 7.983, 9.96], [2.141, 4.634, 5.828], [0.182, 6.115, 5.89], [6.047, 2.791, 10.037], [10.441, 2.784, 5.734], [6.279, 2.517, 5.871], [1.749, 6.162, 6.22], [7.219, 9.412, 6.749], [8.988, 1.961, 7.821], [2.426, 0.02, 11.432], [9.018, 3.134, 12.297], [2.459, 2.173, 5.17], [8.832, 9.543, 6.85], [3.948, 4.41, 13.768], [4.262, 8.561, 10.734], [8.803, 7.592, 10.619], [1.826, 7.825, 12.616], [9.32, 8.074, 6.454], [2.61, 7.685, 8.54], [4.846, 8.746, 6.211], [6.202, 2.205, 7.47], [6.778, 5.261, 6.671], [1.092, 10.105, 16.061], [9.443, 6.507, 6.826], [9.656, 1.373, 10.269], [5.344, 2.43, 14.374], [1.699, 2.822, 7.662], [9.465, 6.393, 8.457], [7.808, 2.2, 5.419], [1.83, 6.917, 11.235], [6.006, 6.664, 10.89], [3.26, 8.761, 5.987], [0.478, 6.083, 10.83], [5.09, 1.649, 5.154], [9.194, 1.832, 6.196], [2.698, 1.956, 9.832], [3.992, 9.932, 11.524], [9.324, 9.931, 8.349], [8.628, 4.896, 10.433], [3.969, 6.852, 8.853], [2.619, 8.9, 7.465], [6.53, 4.688, 8.171], [6.912, 1.304, 12.08], [3.826, 2.796, 13.95], [3.077, 2.262, 8.298], [6.088, 8.315, 7.117], [6.265, 6.781, 6.627], [9.513, 6.256, 10.072], [9.616, 0.474, 12.742], [3.602, 1.123, 5.64], [3.432, 2.242, 12.455], [8.343, 5.433, 6.327], [1.749, 6.509, 7.828], [7.922, 9.551, 15.417], [4.896, 0.49, 10.696], [5.746, 3.326, 8.548], [8.815, 0.844, 9.014], [5.101, 7.545, 9.826], [5.972, 8.356, 8.75], [3.092, 10.142, 5.137], [4.138, 3.494, 8.398], [7.206, 8.482, 12.977], [0.219, 7.949, 20.839], [0.268, 9.7, 22.794], [6.41, 9.685, 19.15], [1.634, 9.699, 21.319], [2.519, 9.75, 15.342], [6.502, 7.951, 17.225], [6.882, 2.692, 21.338], [3.316, 8.096, 14.106], [5.471, 0.947, 20.849], [4.832, 5.44, 12.367], [1.362, 2.687, 19.165], [9.474, 4.443, 22.43], [4.072, 4.31, 16.926], [8.326, 9.696, 22.86], [5.314, 4.377, 18.66], [4.966, 6.917, 13.626], [7.994, 4.442, 21.051], [7.993, 1.83, 14.621], [6.882, 6.193, 21.337], [3.069, 9.697, 22.854], [8.328, 6.196, 22.859], [1.633, 2.698, 21.317], [9.494, 2.509, 18.17], [2.633, 5.859, 17.274], [1.45, 0.885, 17.098], [6.718, 2.711, 19.244], [6.886, 9.694, 21.333], [1.47, 4.19, 17.209], [1.357, 9.74, 19.293], [5.512, 2.692, 22.81], [5.467, 4.442, 20.851], [1.632, 6.199, 21.319], [2.748, 7.949, 21.035], [6.662, 6.074, 19.13], [7.997, 7.944, 21.046], [9.472, 7.945, 22.429], [2.845, 2.569, 17.157], [4.143, 6.107, 18.671], [5.468, 7.938, 20.851], [8.327, 2.692, 22.863], [9.474, 0.946, 22.428], [5.513, 6.19, 22.81], [0.241, 8.137, 18.661], [0.217, 4.447, 20.838], [5.492, 1.062, 18.719], [6.607, 4.01, 12.456], [8.192, 5.908, 12.713], [0.27, 2.698, 22.795], [0.273, 0.93, 18.79], [4.247, 0.848, 17.129], [4.215, 4.446, 22.432], [5.512, 9.694, 22.8], [7.88, 6.086, 17.392], [8.904, 7.764, 17.927], [2.751, 0.946, 21.033], [6.835, 4.109, 17.201], [4.216, 7.945, 22.432], [3.825, 8.844, 17.991], [7.097, 1.044, 17.431], [7.817, 9.539, 17.453], [2.747, 4.451, 21.036], [0.268, 6.196, 22.796], [5.248, 7.826, 18.778], [0.222, 0.952, 20.838], [4.217, 0.945, 22.43], [0.751, 8.76, 16.872], [9.333, 10.11, 18.596], [7.999, 0.945, 21.043], [6.634, 7.997, 14.759], [3.07, 2.697, 22.846], [3.07, 6.199, 22.851], [7.609, 7.307, 11.813], [0.763, 9.616, 12.219], [3.156, 5.946, 11.417], [0.927, 2.193, 11.871], [4.887, 8.837, 15.381], [2.74, 6.88, 15.644], [6.835, 2.354, 13.448], [7.435, 6.323, 15.478], [2.848, 2.421, 15.176], [1.415, 6.503, 18.847], [4.178, 2.669, 18.841], [0.145, 3.945, 18.455], [10.401, 0.096, 15.179], [8.875, 0.367, 14.395], [5.566, 4.111, 15.57], [3.91, 9.744, 16.496], [7.796, 2.664, 17.749], [9.442, 5.105, 17.991]]}, "structure_after_r2SCAN": {"cell_angstrom": [10.5, 10.5, 28.0], "elements": "O Si Si O O Si Si O O Si O O O O O O Si Si O O O O O Si O O O O O Si O O Si Si Si O O O O O Si O Si O O Si O Si O O O O O O Si Si Si O Si O Si O O O O O Si Si Si O O O O O O O Hf O O Hf Hf O Hf O Hf O O Hf O O O Hf O O Hf O Hf O O Hf O O O O Hf O O O Hf Hf O O O Hf O Hf O Hf O O O Hf O Hf O Hf O O O Hf O O Hf O O Hf O Hf O O O Hf O O Al Li O O O O Al O O O O Al O Al Li Al Al O", "tags": "011101101001001000001100111100000101100011010011010001100011010011011000122121121211212112122221111211222212211222212111211221121211122122112122111111111111111111", "positions_angstrom": [[3.617, 1.126, 7.271], [9.827, 1.823, 11.794], [6.297, 1.287, 10.62], [7.327, 0.604, 9.573], [2.63, 7.328, 5.444], [8.13, 4.522, 11.933], [2.327, 1.678, 11.36], [6.095, 4.151, 5.681], [4.156, 9.692, 13.003], [1.507, 3.139, 6.067], [9.418, 0.23, 5.898], [1.87, 7.996, 9.943], [2.141, 4.634, 5.828], [0.182, 6.115, 5.89], [6.056, 2.81, 10.041], [10.441, 2.784, 5.734], [6.279, 2.517, 5.871], [1.749, 6.162, 6.22], [7.219, 9.412, 6.749], [8.988, 1.961, 7.821], [2.4, 0.033, 11.385], [9.0, 3.167, 12.24], [2.459, 2.173, 5.17], [8.832, 9.543, 6.85], [3.917, 4.455, 13.718], [4.246, 8.571, 10.713], [8.821, 7.616, 10.61], [1.754, 7.878, 12.572], [9.32, 8.074, 6.454], [2.61, 7.685, 8.54], [4.846, 8.746, 6.211], [6.202, 2.205, 7.47], [6.778, 5.261, 6.671], [1.008, 10.212, 15.962], [9.443, 6.507, 6.826], [9.701, 1.393, 10.235], [5.272, 2.472, 14.373], [1.699, 2.822, 7.662], [9.465, 6.393, 8.457], [7.808, 2.2, 5.419], [1.79, 6.938, 11.217], [6.0, 6.672, 10.876], [3.26, 8.761, 5.987], [0.458, 6.075, 10.824], [5.09, 1.649, 5.154], [9.194, 1.832, 6.196], [2.671, 1.979, 9.826], [3.972, 9.964, 11.46], [9.324, 9.931, 8.349], [8.58, 4.927, 10.408], [3.969, 6.852, 8.853], [2.619, 8.9, 7.465], [6.53, 4.688, 8.171], [6.823, 1.325, 12.108], [3.768, 2.842, 13.901], [3.077, 2.262, 8.298], [6.088, 8.315, 7.117], [6.265, 6.781, 6.627], [9.5, 6.264, 10.06], [9.524, 0.511, 12.684], [3.602, 1.123, 5.64], [3.42, 2.259, 12.414], [8.343, 5.433, 6.327], [1.749, 6.509, 7.828], [7.823, 9.675, 15.32], [4.88, 0.504, 10.619], [5.746, 3.326, 8.548], [8.825, 0.848, 9.007], [5.093, 7.556, 9.815], [5.972, 8.356, 8.75], [3.092, 10.142, 5.137], [4.138, 3.494, 8.398], [7.152, 8.525, 12.884], [0.074, 8.084, 20.72], [0.123, 9.835, 22.675], [6.303, 9.811, 19.043], [1.489, 9.833, 21.2], [2.426, 9.863, 15.227], [6.391, 8.056, 17.116], [6.738, 2.827, 21.219], [3.253, 8.19, 14.03], [5.326, 1.082, 20.73], [4.803, 5.5, 12.338], [1.221, 2.818, 19.041], [9.329, 4.578, 22.311], [3.953, 4.421, 16.824], [8.181, 9.831, 22.74], [5.198, 4.505, 18.542], [4.892, 6.985, 13.586], [7.849, 4.576, 20.932], [7.949, 1.955, 14.6], [6.737, 6.328, 21.218], [2.924, 9.832, 22.735], [8.183, 6.331, 22.74], [1.488, 2.832, 21.198], [9.368, 2.627, 17.999], [2.51, 5.96, 17.174], [1.361, 0.982, 17.004], [6.607, 2.838, 19.113], [6.741, 9.829, 21.214], [1.347, 4.297, 17.067], [1.229, 9.869, 19.181], [5.367, 2.827, 22.691], [5.322, 4.576, 20.732], [1.487, 6.334, 21.2], [2.604, 8.084, 20.916], [6.543, 6.196, 19.018], [7.852, 8.079, 20.927], [9.328, 8.08, 22.31], [2.736, 2.68, 17.058], [4.032, 6.244, 18.538], [5.323, 8.072, 20.732], [8.182, 2.826, 22.744], [9.33, 1.08, 22.309], [5.368, 6.325, 22.691], [0.127, 8.255, 18.544], [0.072, 4.582, 20.719], [5.369, 1.184, 18.599], [6.58, 4.058, 12.455], [8.2, 5.934, 12.691], [0.125, 2.833, 22.676], [0.149, 1.052, 18.666], [4.144, 0.994, 17.006], [4.071, 4.581, 22.312], [5.367, 9.829, 22.681], [7.774, 6.211, 17.279], [8.784, 7.895, 17.82], [2.606, 1.081, 20.914], [6.717, 4.233, 17.073], [4.071, 8.08, 22.312], [3.74, 9.033, 17.897], [6.966, 1.157, 17.315], [7.692, 9.651, 17.348], [2.602, 4.585, 20.916], [0.124, 6.331, 22.677], [5.127, 7.959, 18.657], [0.077, 1.087, 20.718], [4.072, 1.08, 22.311], [0.668, 8.862, 16.77], [9.22, 10.239, 18.46], [7.854, 1.079, 20.924], [6.535, 8.113, 14.66], [2.925, 2.832, 22.727], [2.925, 6.334, 22.732], [7.606, 7.32, 11.776], [0.66, 9.614, 12.078], [3.121, 5.988, 11.412], [0.911, 2.199, 11.897], [4.797, 8.953, 15.317], [2.665, 6.995, 15.573], [6.754, 2.418, 13.439], [7.346, 6.451, 15.37], [2.735, 2.501, 15.085], [1.307, 6.626, 18.749], [4.062, 2.797, 18.746], [0.016, 4.048, 18.276], [10.304, 0.207, 15.108], [8.783, 0.467, 14.327], [5.449, 4.213, 15.484], [3.812, 9.892, 16.378], [7.663, 2.777, 17.591], [9.341, 5.247, 17.876]]}, "run_times": ["melt and quench of 2 cells with the learned potential PET-MAD, 64 runs (162 atoms): 2,732 to 5,122 s each on 4 vCPUs (AMD EPYC, Intel Xeon).", "r²SCAN relaxation, 128 runs (162 atoms): 128 to 1,038 s each on 16 vCPUs (AMD EPYC, Intel Xeon).", "HSE06 single point, 4 runs (162 atoms): 562 to 957 s each on 16 vCPUs (AMD EPYC, Intel Xeon)."]}